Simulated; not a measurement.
{"formula": "Zr3AlN", "space_group": "Cmcm", "property": "thermal expansion", "method": {"name": "the quasi-harmonic approximation to first order (Grüneisen's relation), by finite displacements in r²SCAN", "program": "The DFT code for the forces and stresses, with our own scripts for the phonons and their sums", "known_error": "In our test of r²SCAN on 24 metals, mostly elements, the mean coefficient near 300 K was typically 10% from the measured one, and nine in ten were within 27%, while along an axis r²SCAN and PBEsol differed by up to 7 × 10⁻⁶/K in seven metals, and by 17 in a layered one."}, "notes": ["The phonons are frozen waves at 2 special wavevectors, in supercells of up to 20 atoms, with the crystal pulled and pushed by up to 0.8%.", "The modes and the stiffness are kept as at 0 K, so above 300 K a real crystal's coefficient usually rises further than these do.", "The full quasi-harmonic approximation, which lets the crystal soften as it swells and here, as a simplification, takes each frequency as a straight line in the strain, is no surer than the first order.", "In our test, a finer set of wavevectors typically moved the Grüneisen parameter of a group of modes by under 0.1, but by up to 0.4, and its mean frequency by up to 6%.", "The listed modes are at the volume of 0 K, and their Grüneisen parameters are for pressure from all sides. A single mode's is less sure than a group's, above all at a low frequency.", "In a metal the axes are much less sure than their mean.", "Left out are defects, melting and other changes of phase, and any anharmonicity beyond the modes' shift with strain.", "A mean coefficient is over the directions, and at one temperature unless a range is named. The bulk moduli are Reuss's bound. Those at 0 and 300 K are the static lattice's at those temperatures' volumes, so they have only the softening that comes from swelling. The modes are grouped by frequency, and their Grüneisen parameters are weighted by heat capacity. Those, the thermal pressures and any compliances are at the volume of 0 K with zero-point motion, and the mean coefficient is the thermal pressure over three times the modulus there.", "Wavevectors q are in the reciprocal axes of the conventional cell. After ≡ comes the shortest equivalent one."], "values": {"mean_linear_expansion_at_300_K_1e-6_per_K": 6.7, "expansion_by_axis_at_300_K_1e-6_per_K": {"a": 4.6, "b": 9.6, "c": 6.0}, "thermal_pressure_by_axis_at_300_K_MPa_per_K": {"a": 2.7, "b": 3.1, "c": 2.8}, "compliances_at_0_K_per_TPa": {"S11": 4.66, "S22": 5.81, "S33": 4.7, "S12": -1.62, "S13": -1.05, "S23": -1.4}, "mean_linear_expansion_by_temperature_1e-6_per_K": {"100 K": 3.4, "200 K": 5.8, "300 K": 6.7, "400 K": 7.2, "500 K": 7.4, "700 K": 7.5, "1000 K": 7.6, "1300 K": 7.7}, "mean_linear_expansion_from_300_to_1000_K_1e-6_per_K": 7.4, "fully_quasi_harmonic_expansion_at_300_K_1e-6_per_K": 6.9, "mean_gruneisen_parameter_at_300_K": 1.37, "mean_frequency_by_third_of_the_modes_cm-1": {"lowest": 136, "middle": 215, "highest": 404}, "gruneisen_parameter_by_third_of_the_modes": {"lowest": 1.4, "middle": 1.3, "highest": 1.6}, "part_of_mean_expansion_by_third_of_the_modes_1e-6_per_K": {"lowest": 2.4, "middle": 2.2, "highest": 2.1}, "thermal_pressure_at_300_K_MPa_per_K": 2.9, "zero_point_swelling_percent_of_volume": 0.43, "volume_at_300_K_Å3_per_atom": 17.63, "density_at_300_K_g_per_cm3": 5.93, "static_bulk_modulus_GPa": 144, "bulk_modulus_at_0_K_GPa": 142, "bulk_modulus_at_300_K_GPa": 140, "heat_capacity_at_constant_pressure_at_300_K_J_per_K_mol_atoms": 22.3, "specific_heat_at_300_K_J_per_g_K": 0.354, "electrons_part_of_heat_capacity_J_per_K_mol_atoms": 0.4, "calculated_wavevectors": [{"at": "q = (1, 0, 0) ≡ (0, 1, 0)", "percent_of_zone": 50.0, "modes_as_cm-1_and_gruneisen_parameter": [[100, 1.8], [101, 1.4], [103, 1.6], [111, 1.4], [119, 0.6], [131, 1.7], [137, 1.5], [142, 1.3], [142, 1.5], [157, 1.6], [171, 1.8], [173, 1.0], [183, 0.75], [186, 1.44], [189, 1.44], [214, 1.13], [215, 1.08], [243, 1.18], [264, 1.63], [268, 1.67], [306, 1.68], [310, 1.65], [313, 1.57], [315, 1.74], [437, 1.34], [446, 1.67], [460, 1.3], [492, 1.56], [493, 1.38], [499, 1.4]]}, {"at": "q = (1/2, 1/2, 0)", "percent_of_zone": 50.0, "modes_as_cm-1_and_gruneisen_parameter": [[104, 1.1], [109, 0.9], [145, 1.1], [149, 1.6], [150, 0.9], [154, 0.9], [161, 1.9], [171, 1.23], [173, 1.54], [179, 1.44], [181, 1.53], [182, 0.77], [188, 1.34], [193, 1.21], [215, 1.47], [220, 0.9], [221, 0.96], [248, 1.32], [261, 1.93], [268, 1.79], [290, 1.88], [293, 1.85], [296, 1.69], [299, 1.71], [431, 1.69], [461, 1.27], [471, 1.26], [477, 1.59], [490, 1.52], [491, 1.52]]}]}, "structure": {"cell": {"a": 3.37, "b": 11.54, "c": 8.996}, "sites": [["Zr", "4c", 0, 0.0451, 0.25], ["Zr", "8f", 0, 0.3733, 0.0422], ["Al", "4c", 0, 0.7474, 0.25], ["N", "4a", 0, 0, 0]], "relaxed_in": "r²SCAN", "starting_structure": "a calculated one from the Materials Project"}, "ground_state": {"method": "r²SCAN", "program": "dft", "energy_above_hull_meV_per_atom": 0, "magnetic_order": "none"}, "notes_on_the_results": {"notes": ["The wavevectors were chosen by the learned potentials PET-OMAD and PET-MAD, which give 7.7 and 7.4 × 10⁻⁶/K for the mean coefficient at 300 K, on structures that the potentials relaxed and DFT didn't. To judge by them, this set may miss the mean coefficient by 0.2 × 10⁻⁶/K, and an axis by 1.2.", "No mode at these wavevectors has a negative Grüneisen parameter.", "In DFT the crystal has no imaginary mode at the wavevectors that were calculated for these numbers, near the volume that zero-point motion gives it. The electrons are smeared by 0.25 eV, which can hide an instability that comes from states near the Fermi level. The crystal is stable throughout the zone in the learned potentials PET-OMAD, PET-MAD and PET-OMat, on structures that the potentials relaxed and DFT didn't.", "A separate calculation of its harmonic spectrum, by frozen waves, found no imaginary mode at its own wavevectors."]}, "run_times": {"this_property": ["The learned potential PET-OMAD, relaxation, and quasi-harmonic phonons in supercells (10-atom unit cell): 78 s on 4 vCPUs (AMD EPYC).", "The learned potential PET-MAD, relaxation, and quasi-harmonic phonons in supercells (10-atom unit cell): 1.7 min on 4 vCPUs (AMD EPYC).", "The learned potential PET-OMat, relaxation, and quasi-harmonic phonons in supercells (10-atom unit cell): 79 s on 4 vCPUs (AMD EPYC).", "r²SCAN single point, 24 runs (10 atoms, 432 k-points): 18 to 26 s each on 4 vCPUs (AMD EPYC), summing to 9.5 min.", "r²SCAN single point, 96 runs (20 atoms, 80 k-points): 11 to 21 s each on 16 vCPUs (AMD EPYC), summing to 27 min.", "Together these used 8.1 vCPU-hours."]}}